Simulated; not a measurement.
{"formula": "SrLaAuTe2Se", "space_group": "Cmcm", "property": "band gap under pressure", "method": {"name": "r²SCAN+rVV10, from cells of slightly less and more volume with the shape and atoms relaxed, at 0 K", "program": "dft", "known_error": "In our tests of r²SCAN on nine mostly stiff crystals without moments, the gap's dE/d ln V was on average 1.0 eV from the measured one and its dE/dP 7 meV per GPa, though a soft crystal's error per GPa can be many times that."}, "notes": ["The slopes leave out spin–orbit coupling, which can change them.", "The remaining notes are on the crystal's structure and ground state.", "Without spin–orbit coupling, a narrow gap in r²SCAN+rVV10 of a compound of Sb, Te, Hg or Tl can be too wide as well as too narrow.", "With spin–orbit coupling a gap in r²SCAN+rVV10 is usually too narrow, so it needn't be nearer the real one than the gap without."], "caution": "Some of these results are doubtful; see the notes after them.", "values": {"gap_slope_with_pressure_meV_per_GPa": -10.9, "gap_slope_with_log_volume_eV": 0.51, "least_direct_gap_slope_with_log_volume_eV": 0.51, "hydrostatic_bulk_modulus_GPa": 46.8}, "structure": {"cell": {"a": 4.422, "b": 14.616, "c": 11.108}, "sites": [["Sr", "4c", 0, 0.2649, 0.25], ["La", "4a", 0, 0, 0], ["Au", "4c", 0, 0.5269, 0.25], ["Te", "8f", 0, 0.3476, 0.5652], ["Se", "4c", 0, 0.9178, 0.25]], "relaxed_in": "r²SCAN+rVV10", "starting_structure": "a calculated one from the Open Quantum Materials Database"}, "ground_state": {"method": "r²SCAN+rVV10", "program": "dft", "energy_above_hull_meV_per_atom": 73, "band_gap_eV": 1.17, "band_gap_with_spin_orbit_eV": 1.04, "magnetic_order": "none"}, "notes_on_the_results": {"notes": ["With 2% less and more volume (steps of 0.02 in ln V), and the shape and atoms relaxed, the pressure changes by +0.98 and −0.89 GPa, which is a bulk modulus of 46.8 GPa. Each 1% of volume changes a by 0.32%, b by 0.35% and c by 0.33%.", "The r²SCAN+rVV10 gap changes by −11 meV when squeezed and by +9 meV when stretched, so dE/d ln V is 0.51 eV and dE/dP is −10.9 meV per GPa.", "The gap stays direct, so the least direct gap has nearly the same slope.", "A slope of under 1 eV in the volume is within the method's error, so even its sign is unsure."]}, "run_times": {"this_property": ["r²SCAN+rVV10 relaxation in a fixed cell, 6 runs (12 atoms, 120 k-points): from 10 s (1 step) to 23 s (4 steps) on 16 vCPUs (AMD EPYC), summing to 1.9 min.", "r²SCAN+rVV10 single point with band energies, 3 runs (12 atoms, 24 k-points, bands at 54 k-points): 12 to 13 s each on 16 vCPUs (AMD EPYC), summing to 37 s.", "Together these used 39 vCPU-minutes."]}}